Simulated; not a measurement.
{"formula": "TiCrB2", "space_group": "Amm2", "property": "relaxed structure and formation energy", "method": {"name": "r²SCAN", "program": "dft", "known_error": "On alloys and other crystals with few anions or none in our tests, it missed measured formation enthalpies by 0.05 eV per atom and volumes by 1.5% on average. Its competing phases and elements may have used any of our builds. Put on one zero, their energies agreed within 0.13 meV per atom in nine of ten, but about one magnetic run in fifty ended in another state."}, "notes": ["A learned potential took the relaxation's first steps, and DFT finished it. No distortion of lower symmetry was looked for, except any that an order of spins or orbitals brings, so the crystal may be unstable against one.", "The hull is built from a list of measured and predicted phases of these elements, in the same method. Most of those were relaxed by a learned potential and then loosely by DFT, which in a few left the potential's cell as it was.", "In our tests the cohesive energies of 22 transition metals missed by 0.4 eV per atom on average, and a compound carries its elements' errors in proportion.", "The states at the Fermi level are averaged over about 0.1 eV.", "A label such as B1 counts that element's sites, in the structure's order.", "Our list of phases has no other structure of this formula, so none was compared.", "r²SCAN puts the magnetic metals Cr, Fe and Co too low in energy beside many of their compounds, so one that has been made can seem unstable, most of all where that element is among its competing phases. In our tests, the formation energies of CoSb, Co₂P, Zr₂Co, HfCo₂, FeGe, FeSi and Cr₃Si lay about 0.1 to 0.2 eV per atom above measured ones, but those of Pt's alloys with Cr or Fe (CrPt₃, FePt, FePt₃ and Fe₃Pt) lay about as far below."], "structure": {"cell": {"a": 2.985, "b": 3.035, "c": 8.15}, "sites": [["Ti", "2a", 0, 0, 0], ["Cr", "2b", 0.5, 0, 0.294], ["B", "2a", 0, 0, 0.7149], ["B", "2b", 0.5, 0, 0.5973]], "relaxed_in": "r²SCAN", "before_relaxation": {"source": "a guess, made by putting other elements into another crystal's structure, and relaxing or resizing it with learned potentials", "space_group": "Amm2", "cell": {"a": 2.983, "b": 3.041, "c": 8.134}, "sites": [["Ti", "2a", 0, 0, 0], ["Cr", "2b", 0.5, 0, 0.2939], ["B", "2a", 0, 0, 0.7151], ["B", "2b", 0.5, 0, 0.5973]]}}, "values": {"formation_energy_eV_per_atom": -0.723, "energy_above_hull_meV_per_atom": 114, "cohesive_energy_eV_per_atom": 5.86, "band_gap_eV": 0.0, "states_at_fermi_level_per_eV_per_atom": 0.17, "unenhanced_sommerfeld_coefficient_mJ_per_K2_per_mol_of_atoms": 0.4, "density_g_per_cm3": 5.46, "volume_Å3_per_atom": 9.23, "magnetic_order": "none", "dimensions_of_bonding": 3, "is_polar": true, "nearest_neighbours_Å": {"B–B": 1.77, "Cr–B": 2.21, "Ti–B": 2.27}, "neighbours": {"Ti": "7 B (4 at 2.27 and 3 at 2.32 Å), 6 Cr (4 at 2.71 and 2 at 2.82 Å) and 4 Ti (2 at 2.99 and 2 at 3.04 Å)", "Cr": "7 B (2 at 2.21, 4 at 2.22 and 1 at 2.47 Å), 6 Ti (4 at 2.71 and 2 at 2.82 Å) and 4 Cr (2 at 2.99 and 2 at 3.04 Å)", "B1": "2 B at 1.77 Å (115° apart), 4 Cr at 2.22 Å and 3 Ti at 2.32 Å", "B2": "2 B at 1.77 Å (115° apart), 3 Cr (2 at 2.21 and 1 at 2.47 Å) and 4 Ti at 2.27 Å"}, "lowest_mixture_of_other_formulas": [{"formula": "TiB2", "space_group": "P6/mmm", "share_of_atoms": 0.75, "formation_energy_eV_per_atom": -1.115, "structure_is_from": "the Materials Project"}, {"formula": "Cr", "share_of_atoms": 0.25}], "energy_above_that_mixture_meV_per_atom": 114}, "notes_on_the_results": {"notes": ["The formation energy is relative to ω-Ti (lower in r²SCAN than its usual form), antiferromagnetic bcc Cr and α-rhombohedral B.", "The relaxed crystal is itself among the listed phases, one built by analogy with a form of TiMoB₂.", "No lower state came from starting with parallel or opposed spins.", "It has no gap, as the valence and conduction bands overlap, by at least 0.69 eV."]}, "run_times": {"relaxation_and_ground_state": ["The learned potential PET-OMat, first guess at the structure, which DFT may not use (4 atoms): 7 s on 4 vCPUs (Intel Xeon).", "r²SCAN single point, 17 runs: from 6 s (4 atoms, 960 k-points, light settings) to 45 s (8 atoms, 384 k-points, spin-polarised, light settings) on 4 vCPUs (Intel Xeon), summing to 5.6 min.", "r²SCAN single point, 2 runs (16 atoms, spin-polarised, light settings): 12 s (288 k-points) and 19 s (216 k-points) on 16 vCPUs.", "r²SCAN relaxation (4 atoms, 972 k-points, 6 steps): 13 s on 4 vCPUs (Intel Xeon).", "r²SCAN relaxation, 3 runs: from 8 s (8 atoms, 420 k-points, spin-polarised, 9 steps) to 21 s (8 atoms, 420 k-points, spin-polarised, 8 steps) on 16 vCPUs, summing to 48 s.", "r²SCAN single point with band energies, 3 runs (4 atoms, 1,200 k-points): from 11 s (bands at 15 k-points) to 26 s (bands at 862 k-points) on 4 vCPUs (Intel Xeon), summing to 50 s.", "r²SCAN single point with band energies (4 atoms, 1,200 k-points, bands at 3,072 k-points): 8 s on 16 vCPUs (AMD EPYC).", "Together these used 50 vCPU-minutes."]}}